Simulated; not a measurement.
{"series": "Ir(MeCp)(cod)* + H* → Ir(cod)* + MeCpH* (MeCpH is 1-methylcyclopentadiene, C6H8) (MeCp is methylcyclopentadienyl, C6H7) (cod is 1,5-cyclooctadiene, C8H12), on the clean faces of conductors", "what_changes": "the face", "about": "These values are gathered from the members' own records, and the series may have further members that aren't given here. A pair of members is compared in the methods that have both. The methods disagree on it if two put it in opposite orders, each by more than any stated margin, and it's otherwise too close to tell if one is within that margin. Signs are counted likewise. A percentage is null where the mean size is within the margin. Agreement between methods doesn't show that they're right.", "quantities": [{"quantity": "the reaction's energy, in eV", "methods_and_checks": ["Plane-wave PAW DFT. rev-vdW-DF2 made the structures and vibrations, from starts that learned potentials proposed, and r²SCAN+rVV10, optB88-vdW and RPBE are single points on those structures. optB88-vdW is close kin to rev-vdW-DF2, so their agreement shows little, and RPBE has no dispersion, so it binds large fragments too weakly. A star marks what is adsorbed. Each fragment is alone in its cell on a clean face, where a film that grows is crowded and rough. Energies are electronic, with no zero-point energy unless they say so. Against 9 binding energies of H, O and small molecules on Ru, Rh and Ir, derived from measurements, the mean absolute error was 0.33 eV (29% of the mean size) in rev-vdW-DF2, 0.49 (43%) in r²SCAN+rVV10, 0.33 (29%) in optB88-vdW and 0.29 (25%) in RPBE. In rev-vdW-DF2, all of them were too strong. RPBE's error is mostly that of NH₃ and two alkanes, which it binds too weakly or not at all. In rev-vdW-DF2, 7 differences between them of over 0.2 eV (0.61 on average) were 25% off, and 100% had the right sign. So rev-vdW-DF2 missed our pass mark (0.2 eV and 25%, with differences under 50% off and 85% right in sign). Trends between faces are barely tested. No measured case had a halogen, a precursor or a large ligand, or was on Mo or a compound. In all 26 whole reactions that were checked against tabulated enthalpies (of metal halides, carbonyls and RuO₄), all four methods put the way from the gaseous precursor to the film too far uphill, by a mean 1.6 to 1.9 eV a molecule (47% to 57% of the mean size). Their spread doesn't show this error, and how it's shared among the steps is unknown."], "members": [{"member": "Ir(100)", "note": "Ir(MeCp)(cod)* is taken as it lands from the gas, with no full bond from its Ir to the slab. A form with one may be much lower, and may be the one in which it lands on another face.", "rev-vdW-DF2": -3.34, "r²SCAN+rVV10": -3.5, "optB88-vdW": -3.34, "RPBE": -2.68}, {"member": "Ir(111)", "note": "Ir(MeCp)(cod)* is taken as it lands from the gas, with no full bond from its Ir to the slab. A form with one may be much lower, and may be the one in which it lands on another face.", "rev-vdW-DF2": -2.48, "r²SCAN+rVV10": -2.68, "optB88-vdW": -2.43, "RPBE": -1.72}, {"member": "Ir(211)", "note": "Ir(MeCp)(cod)* has a ring that lies on the slab, and holds its Ir by only one carbon, so it's well on the way to splitting.", "rev-vdW-DF2": -1.28, "r²SCAN+rVV10": -1.3, "optB88-vdW": -1.37, "RPBE": -1.88}], "agreement": {"margin": 0.05, "all methods but RPBE": {"on_each_member's_sign": {"agree": 3, "disagree": 0}, "on_each_pair's_order": {"agree": 3, "disagree": 0}}, "all methods": {"on_each_member's_sign": {"agree": 3, "disagree": 0}, "on_each_pair's_order": {"agree": 2, "disagree": 1}}, "r²SCAN+rVV10 against rev-vdW-DF2": {"on_each_member's_sign": {"agree": 3, "disagree": 0}, "on_each_pair's_order": {"agree": 3, "disagree": 0}, "mean_difference": -0.127, "mean_absolute_difference_as_percent_of_the_mean_size": 5.4, "mean_absolute_difference_in_changes_between_members_as_percent_of_their_mean_size": 8.7}, "optB88-vdW against rev-vdW-DF2": {"on_each_member's_sign": {"agree": 3, "disagree": 0}, "on_each_pair's_order": {"agree": 3, "disagree": 0}, "mean_difference": -0.0133, "mean_absolute_difference_as_percent_of_the_mean_size": 2.0, "mean_absolute_difference_in_changes_between_members_as_percent_of_their_mean_size": 6.8}, "RPBE against rev-vdW-DF2": {"on_each_member's_sign": {"agree": 3, "disagree": 0}, "on_each_pair's_order": {"agree": 2, "disagree": 1}, "mean_difference": 0.273, "mean_absolute_difference_as_percent_of_the_mean_size": 28.5, "mean_absolute_difference_in_changes_between_members_as_percent_of_their_mean_size": 66.0}}}, {"quantity": "the barrier, as the rise from the reactants to the highest of them, the top and the products, in eV", "methods_and_checks": ["Plane-wave PAW DFT. rev-vdW-DF2 made the structures and vibrations, from starts that learned potentials proposed, and r²SCAN+rVV10, optB88-vdW and RPBE are single points on those structures. optB88-vdW is close kin to rev-vdW-DF2, so their agreement shows little, and RPBE has no dispersion, so it binds large fragments too weakly. A star marks what is adsorbed. Each fragment is alone in its cell on a clean face, where a film that grows is crowded and rough. Energies are electronic, with no zero-point energy unless they say so. Against 15 barriers of small molecules on Ru, Rh, Ir and NiAl, derived from measurements (three are those of functionals that match molecular beams, one of them RPBE), the mean absolute error was 0.41 eV (46% of the mean size) in rev-vdW-DF2, 0.50 (55%) in r²SCAN+rVV10, 0.35 (39%) in optB88-vdW and 0.16 (18%) in RPBE. On average rev-vdW-DF2 put the 7 from the gas 0.56 eV (77%) too low, the 5 splittings on the surface 0.29 eV (31%) too low and the 3 recombinations 0.28 eV (22%) too high. In rev-vdW-DF2, 29 differences between them of over 0.2 eV (0.87 on average) were 58% off, and 86% had the right sign. So rev-vdW-DF2 missed our pass mark (0.2 eV and 25%, with differences under 50% off and 85% right in sign). RPBE met it. Trends between faces are barely tested. No measured case had a halogen, a precursor or a large ligand, or was on Mo or a silicide. In all 26 whole reactions that were checked against tabulated enthalpies (of metal halides, carbonyls and RuO₄), all four methods put the way from the gaseous precursor to the film too far uphill, by a mean 1.6 to 1.9 eV a molecule (47% to 57% of the mean size). Their spread doesn't show this error, and how it's shared among the steps is unknown."], "members": [{"member": "Ir(100)", "note": "On the lowest proposed path DFT couldn't converge this step's saddle, so the barrier is only an estimate, which may be too high or too low. Ir(MeCp)(cod)* is taken as it lands from the gas, with no full bond from its Ir to the slab. A form with one may be much lower, and may be the one in which it lands on another face. ", "r²SCAN+rVV10": 0.03, "optB88-vdW": 0.14, "RPBE": 0.18}, {"member": "Ir(111)", "note": "Ir(MeCp)(cod)* is taken as it lands from the gas, with no full bond from its Ir to the slab. A form with one may be much lower, and may be the one in which it lands on another face. ", "rev-vdW-DF2": 0.78, "r²SCAN+rVV10": 0.84, "optB88-vdW": 0.86, "RPBE": 0.9}, {"member": "Ir(211)", "note": "Ir(MeCp)(cod)* has a ring that lies on the slab, and holds its Ir by only one carbon, so it's well on the way to splitting. ", "rev-vdW-DF2": 1.48, "r²SCAN+rVV10": 1.59, "optB88-vdW": 1.42, "RPBE": 1.55}]}]}